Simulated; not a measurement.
{"formula": "BaZr2As2O", "space_group": "P4/mmm", "property": "optical response and colour of a metal", "method": {"name": "r²SCAN", "program": "dft", "known_error": "In our tests on 21 metals, its reflectance near 633 nm missed the measured one by 4 percentage points in the median, but by 19 to 28 in copper, TiN and AuAl₂, and in an earlier test by 38 in VN."}, "notes": ["The spectrum is that of independent particles, without local fields or spin–orbit coupling. The free electrons' damping isn't calculated, but taken as 0.1 eV. The transitions between bands are smeared by 0.1 eV, and their lifetimes, which would smooth peaks and dips, are left out.", "A reflectance is a flat surface's at normal incidence, and the colour is that of its mirror reflection in daylight. They and ε are means over polarisations. The film is free-standing and has that mean ε, and the sunlight is AM1.5G. The sphere is far smaller than the wavelength, and a value for a range is a mean over photon energy.", "The lowest plasmon is taken as the first energy at which ε₁ rises through zero with an ε₂ under 2, or under 5 if that zero is sharp. The strongest peak of energy loss can lie far higher. Over 8 eV ε₁ often grazes zero, so the plasmon can be many eV wide, and another zero could have counted. Its energy hasn't been tested against measurement."], "values": {"unscreened_plasma_energy_of_free_electrons_eV": 3.29, "least_unscreened_plasma_energy_over_polarisations_eV": 2.5, "polarisation_of_plasmon_and_onset": "across c", "lowest_plasmon_eV": 10.68, "interband_onset_eV": null, "reflectance_percent": {"450 nm": 36, "550 nm": 29, "633 nm": 29, "650 nm": 30}, "permittivity_at_633_nm": {"ε1": 5.7, "ε2": 6.5}, "interband_ε2": {"0.5 eV": 6.9, "0.75 eV": 6.4, "1 eV": 5.9, "1.25 eV": 5.7, "1.5 eV": 6.9, "2 eV": 6.1, "3 eV": 9.7, "5 eV": 8.3}, "colour_CIELAB": {"L*": 61, "a*": 1, "b*": -8, "C*": 8}, "sunlight_absorbed_by_an_opaque_piece_percent": 65, "daylight_through_a_10_nm_film_percent": 51, "width_of_hyperbolic_range_eV": 0.0, "absorption_of_a_small_sphere_in_water_um2_per_um3": {"400 to 700 nm": 11, "700 to 1350 nm": 8.8}, "mean_interband_ε2_from_800_to_2500_nm": 6.1}, "structure": {"cell": {"a": 4.304, "c": 7.486}, "sites": [["Ba", "1a", 0, 0, 0], ["Zr", "2e", 0, 0.5, 0.5], ["As", "2h", 0.5, 0.5, 0.25], ["O", "1b", 0, 0, 0.5]], "relaxed_in": "r²SCAN", "starting_structure": "a calculated one from the Alexandria database"}, "ground_state": {"method": "r²SCAN", "program": "dft", "energy_above_hull_meV_per_atom": 100, "magnetic_order": "none"}, "notes_on_the_results": {"notes": ["The free electrons' plasma energy is 3.29 eV (3.6 across c and 2.5 along c). The plasmon is given for light polarised across c, where the crystal conducts best. That polarisation's ε₁ first rises through zero at 1.07 eV, but with an ε₂ of 7.6 that is too damped to count as a plasmon. The lowest zero that is sharp, or has little loss, is the plasmon at 10.68 eV.", "Up to 8 eV, the mean ε₂ of the transitions between bands has local peaks of 7.6 at 1.7 eV, 11 at 4.1 eV and 8.8 at 6.1 eV. For light polarised across c, the ε₂ of the transitions between bands is already over 1 at 0.3 eV, the lowest energy that is looked at, so no onset is given. A clear window, in which it stays under 1 just above the plasmon, is looked for only where the plasmon lies under 5 eV.", "At 633 nm, depending on the polarisation, it reflects 32% across c and 24% along c, a contrast of 7 points by the unrounded values.", "Between 0.5 and 5 eV, a small sphere of it in water absorbs with its most prominent peak at 0.99 eV, where its cross-section for each volume is 11 μm² per μm³ and ε is −2.1 + 7.9i for the polarisation that absorbs most. By 5 eV that cross-section has risen further, to 48. The sphere's plasmon needs ε₁ near −3.5 and a small ε₂.", "From 0.71 eV to 1.07 eV, ε₁ is negative for one polarisation and positive for another, and that is the widest of several such stretches. But to count as hyperbolic it has to be larger in size than ε₂ in both, and no such range is 0.05 eV wide. Within that stretch it comes nearest at 0.91 eV, where ε is −4.7 + 8.4i across c and 3.0 + 5.7i along c."]}, "run_times": {"this_property": ["r²SCAN single point with independent-particle optics (6 atoms, 392 k-points, 196-point k-mesh for the optics, 92 bands, k·p interpolation between the k-points): 39 s on 4 vCPUs (AMD EPYC)."]}}